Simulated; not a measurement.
{"formula": "GaAl7O12", "space_group": "R-3", "property": "a calculation that gave no result", "of": {"calculation": "a search for hops corrected by DFT", "settings": {"ion": "O", "by": "vacancy", "directions": 1}}, "method": {"name": "a search for hops corrected by DFT, for the crystal as relaxed in r²SCAN", "program": "UPET 0.3.1, and the DFT code"}, "notes": ["The remaining notes are on the crystal's structure and ground state.", "The gap in r²SCAN is typically 20 to 30% too narrow, by our tests."], "structure": {"cell": {"a": 9.575, "c": 13.056}, "sites": [["Ga", "6c", 0, 0, 0.1435], ["Al", "6c", 0, 0, 0.3511], ["Al", "18f", 0.0017, 0.5011, 0.1475], ["Al", "18f", 0.0024, 0.5004, 0.3514], ["O", "18f", 0.0005, 0.347, 0.7513], ["O", "18f", 0.0025, 0.1565, 0.2523], ["O", "18f", 0.0138, 0.179, 0.5833], ["O", "18f", 0.0139, 0.8276, 0.0815]], "relaxed_in": "r²SCAN", "starting_structure": "an ordered model of a disordered alloy, made by putting other elements into a structure from the Materials Project or the Crystallography Open Database and relaxing it with the learned potential PET-OMat"}, "ground_state": {"method": "r²SCAN", "program": "dft", "energy_above_hull_meV_per_atom": 8, "magnetic_order": "none"}, "notes_on_the_results": {"notes": ["No barrier is given for O by vacancies, since one candidate hop's saddle wasn't reached or wasn't sought, and the learned potential's rough energy halfway along it leaves open that this hop gives a lower path. The search ran in the learned potential PET-OMat, in a supercell of 80 atoms that repeats every 9.6 Å, with the crystal's lattice held. The vacancy is made by removing O²⁻, against a uniform background charge. As the potential relaxes it in this supercell, without DFT, the vacancy is lowest at O4. It is 1.03 eV higher at O2, 1.33 eV higher at O3 and 1.39 eV higher at O1. In r²SCAN, O2 is the lowest, and O4 is as low, O1 is 0.05 eV higher and O3 is 0.09 eV higher. As DFT relaxed O4, an atom moved 0.8 Å, so its energy may be another form's. Energies are counted from the vacancy's lowest form, and the potential's values, in the same supercell, are in brackets. Those values and all of the potential's other figures below come from structures that the potential relaxed and DFT didn't. The potential's figures are counted from its own lowest form, which it puts 1.03 eV below the one that is lowest in r²SCAN. The vacancy's hops calculated in r²SCAN are one from O4 to O1, of 2.54 Å along ⟨1 −1 0⟩, with its saddle at 0.95 eV (3.36); one from O2 to O2, of 2.58 Å along ⟨1 −1 0⟩, at 1.04 eV (3.52); one from O4 to O3, of 2.50 Å along ⟨1 −1 0⟩, at 1.08 eV (3.26); one from O1 to O3, of 2.54 Å along ⟨1 −1 0⟩, at 1.10 eV (3.62); one from O4 to O4, of 2.74 Å, at 1.55 eV (3.53); one from O4 to O1, of 2.59 Å, at 1.78 eV (4.08); one from O2 to O1, of 2.73 Å along ⟨1 0 −1⟩, at 1.81 eV (4.14); one from O2 to O3, of 2.71 Å along ⟨101⟩, at 1.81 eV (4.16); one from O4 to O1, of 2.71 Å along ⟨1 0 −1⟩, at 1.82 eV (4.07); one from O2 to O1, of 2.72 Å, at 1.90 eV (4.27); one from O2 to O3, of 2.62 Å, at 1.91 eV (4.62); one from O4 to O2, of 2.82 Å, at 1.95 eV (4.31); one from O1 to O3, of 2.63 Å, at 1.96 eV (4.71); one from O3 to O3, of 2.73 Å along ⟨1 0 −1⟩, at 2.04 eV (4.43); one from O1 to O3, of 2.76 Å along ⟨101⟩, at 2.13 eV (4.56); one from O4 to O2, of 2.69 Å, at 2.20 eV (4.98); one from O2 to O1, of 2.86 Å, at 2.59 eV (5.08); one from O4 to O1, of 2.89 Å, at 2.69 eV (5.10); one from O4 to O2, of 2.83 Å in the ab plane, at 2.74 eV (4.78). The potential's own energies, on structures that it relaxed and DFT didn't, give 4.07 eV in this supercell. Taken as they stand, DFT's give a path in all three directions at 1.81 eV. That figure fails a check, so it may be far off, and doesn't count as a value. Within one search, any second potential only recalculates the energies, with no atom moved, and its figures aren't given here."]}, "run_times": {"this_calculation": ["The learned potential PET-MAD, relaxations and nudged elastic bands for a vacancy's hops, then single points of the smaller cell in PET-OMat (79 atoms, at least 16 paths, minima and saddles relaxed again with 319 atoms): 21 min on 16 vCPUs (AMD EPYC).", "The learned potential PET-OMat, relaxations and nudged elastic bands for a vacancy's hops, then single points of the smaller cell in PET-MAD (79 atoms, at least 20 paths, minima and saddles relaxed again with 319 atoms): 12 min on 16 vCPUs (Intel Xeon).", "The learned potential PET-OMat, finite-difference Hessian to precondition DFT's steps, 23 runs (79 atoms): 41 s to 2.0 min each on 4 vCPUs, summing to 25 min.", "r²SCAN single point, 116 runs (79 atoms, 1 k-point, charged cell): 12 to 19 s each on 4 vCPUs (AMD EPYC), summing to 29 min.", "Together these used 12 vCPU-hours."]}}